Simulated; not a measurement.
{"formula": "Hf2Co3Zn", "space_group": "R-3m", "property": "magnetic ordering temperature, exchange couplings and magnons", "method": {"name": "r²SCAN linear response, with a classical Monte Carlo", "program": "The DFT code and UppASD 6.0.2"}, "notes": ["The spins are turned slightly, with all the electrons free to relax, and the energy is mapped on E = −Σ J e·e over pairs of unit vectors, so a positive J favours parallel spins.", "The Curie–Weiss temperature is much rougher than an ordering temperature, and can have the wrong sign where couplings compete.", "A coupling's neighbours are the number of such pairs that an atom of its first site has, on average.", "The values leave out spin–orbit coupling.", "The remaining notes are on the crystal's structure and ground state.", "r²SCAN puts the magnetic metals Cr, Fe and Co too low in energy beside many of their compounds, so one that has been made can seem unstable, most of all where that element is among its competing phases.", "r²SCAN can give a metal moments that are too large, or that the real one lacks, and can choose the wrong order."], "caution": "Some of these results are doubtful; see the notes after them.", "values": {"curie_temperature_K": 366, "mean_field_temperature_K": 859, "curie_weiss_temperature_K": 858, "model_keeps_the_order": true, "magnon_bandwidth_meV": 670, "mean_spins_with_what_they_induce_μB": {"Co": 1.1}, "chief_couplings": [{"pair": "Co–Co", "distance_Å": 2.44, "neighbours": 4, "J_meV": 57.6}, {"pair": "Co–Co", "distance_Å": 4.23, "neighbours": 4, "J_meV": -0.9}, {"pair": "Co–Co", "distance_Å": 4.88, "neighbours": 4, "J_meV": -2.6}, {"pair": "Co–Co", "distance_Å": 4.88, "neighbours": 2, "J_meV": 1.1}, {"pair": "Co–Co", "distance_Å": 5.03, "neighbours": 2, "J_meV": 9.6}, {"pair": "Co–Co", "distance_Å": 5.03, "neighbours": 4, "J_meV": 1.7}, {"pair": "Co–Co", "distance_Å": 5.59, "neighbours": 8, "J_meV": 0.7}, {"pair": "Co–Co", "distance_Å": 6.57, "neighbours": 8, "J_meV": -1.2}]}, "structure": {"cell": {"a": 4.881, "c": 12.491}, "sites": [["Hf", "6c", 0, 0, 0.3824], ["Co", "9d", 0.5, 0, 0.5], ["Zn", "3a", 0, 0, 0]], "relaxed_in": "r²SCAN", "starting_structure": "a calculated one from the Alexandria database"}, "ground_state": {"method": "r²SCAN", "program": "dft", "energy_above_hull_meV_per_atom": 63, "magnetic_order": "ferromagnetic", "kind_of_order_is_decided_in_this_method": false}, "notes_on_the_results": {"notes": ["In this calculation it is a metal. The moment on Hf (0.44 μB) counts as induced, and not as a spin. Induced moments are by Hirshfeld's partitioning.", "All of one atom's couplings add up to: Co +222 meV. The model fades them out between 12 and 24 Å, and each sum is of the faded ones, though the chief couplings are given whole.", "This order isn't quite stable in the model, but cooling it in UppASD finds nothing that is lower by a thousandth of its energy.", "In one direction its order has next to no stiffness, since its layers or chains are hardly coupled or since couplings cancel, and a lone layer or chain of such spins never quite orders. So the Monte Carlo's figure is only an estimate: the temperature at which the order spreads across the finite sample that was simulated, or across one of its layers. Whether and where the real crystal orders would depend on its anisotropy and on quantum fluctuations, which are left out.", "The magnons are from linear spin-wave theory without anisotropy, and some spins twist almost freely, at least in one direction, so no stiffness is given for the long waves. The higher magnons would be broadened by the electrons' spin flips. The model holds these small moments at a fixed size, so its magnons may be far off.", "The response is on a k-mesh of 1,024 points, with a smearing of 0.1 eV.", "Moments this small change their size as they turn, which the model leaves out, so the temperatures may be wrong by a factor of two or more.", "A metal's distant couplings converge slowly. In our test on 142 metals of up to 16 atoms, by the force theorem, a k-mesh 1.5 times as fine, with the couplings faded out by 36 Å, changed the mean-field temperature by a median 1%. It changed those stiffnesses and magnon speeds that we would give as values by a median 3%, and one in ten by over 14%, and it reversed the order's stability against small turns in 9 of the metals.", "The remaining notes are on the crystal's structure and ground state.", "The magnetic order is undecided, since the lowest states are too close to rank with confidence."]}, "run_times": {"this_property": ["r²SCAN single point (6 atoms, 6×6×6 k-mesh, spin-polarised, light settings): 11 s on 4 vCPUs (AMD EPYC).", "r²SCAN single point with exchange couplings (6 atoms, 1,024 k-points, spin-polarised): 11 min on 8 vCPUs (Intel Xeon).", "UppASD, classical Heisenberg Monte Carlo temperature scan with the model's ground state and spin waves (3 spins and 3,003 couplings per cell, supercells of some thousands of spins): 16 min on 4 vCPUs (AMD EPYC).", "Together these used 2.5 vCPU-hours."]}}